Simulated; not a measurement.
{"formula": "Ba4HfAs4", "space_group": "P4_2/nmc", "property": "surface energy and band edges", "of": {"face": "(2 1 0)", "termination": "Ba (out of BaAs), with As (out of BaAs) at 0.41 Å, Ba (out of BaAs) at 1.16 Å, As (out of BaAs) at 1.37 Å, Ba (out of BaAs) at 2.10 Å, Hf at 2.32 Å, As (out of BaAs) at 2.52 Å and BaAs at 3.27 Å beneath it as cut"}, "method": {"name": "r²SCAN+rVV10 on a slab, with HSE06 for the band edges that are marked so", "program": "dft", "known_error": "In our tests on ten faces, ionisation energies were on average 0.4 eV off in HSE06 and 0.8 in r²SCAN, and up to 1.1 and 1.7 too low (MgO), and seven faces' affinities 0.3 and 0.4 eV off on average, and up to 0.9 and 1.2; the surface energy is untested."}, "notes": ["The cut isn't flat, but goes round some atoms.", "The cut breaks 10.7 Ba–As (3.34 Å) bonds per nm², for the two new faces together.", "The slab is bare and stoichiometric. A learned potential (PET-OMat) chose its cut and starting positions, from which r²SCAN+rVV10 relaxed it, with its middle held. A reconstruction may have been missed.", "The values leave out spin–orbit coupling."], "caution": "Some of these results are doubtful; see the notes after them.", "structure": {"origin_choice": 2, "cell": {"a": 9.409, "c": 7.109}, "sites": [["Ba", "8g", 0.25, 0.0255, 0.584], ["Hf", "2a", 0.75, 0.25, 0.75], ["As", "8g", 0.25, 0.5238, 0.0458]], "relaxed_in": "r²SCAN+rVV10", "starting_structure": "a calculated one from the Alexandria database", "slab": {"atoms": 90, "thickness_A": 21.0, "surface_cell": {"a": 7.11, "b": 21.04, "gamma": 90.0}}}, "values": {"surface_energy_J_per_m2": 0.59, "ionisation_energy_eV": 3.02, "electron_affinity_eV": 1.98, "ionisation_energy_hse06_eV": 3.17, "electron_affinity_hse06_eV": 1.79, "gap_at_face_eV": 1.03, "tensile_surface_stress_averaged_over_directions_N_per_m": 0.4, "outer_atoms_move_out_from_slab_middle_A": {"Ba": -0.1}}, "ground_state": {"method": "r²SCAN+rVV10", "program": "dft", "energy_above_hull_meV_per_atom": 21, "magnetic_order": "none"}, "notes_on_the_results": {"notes": ["The surface stress isn't converged with thickness: a thinner slab gives 0.6 N/m.", "The remaining notes are on the crystal's structure and ground state.", "The crystal lies 21 meV per atom above another structure of this formula, one built by analogy with a form of Ba₄TiAs₄, in space group P-43n.", "At its size, the gap in r²SCAN+rVV10 is typically 20 to 40% too narrow, by our tests, and can be under half the real one."]}, "run_times": {"this_property": ["The learned potential PET-OMat, first guess at the structure, which DFT may not use (18 atoms): 8 s on 4 vCPUs (AMD EPYC).", "The learned potential PET-OMat, screening and relaxations of candidate slabs, 3 runs (at most 128 atoms): from 58 s (1 face) to 7.0 min (13 faces) on 16 vCPUs (AMD EPYC), summing to 9.3 min.", "r²SCAN+rVV10 relaxation in a fixed cell, 6 runs (cell with vacuum): from 20 s (36 atoms, 6 k-points, 5 steps) to 2.5 min (90 atoms, 3 k-points, 5 steps) on 16 vCPUs, summing to 6.5 min.", "r²SCAN+rVV10 single point, 8 runs (cell with vacuum): from 11 s (36 atoms, 6 k-points) to 47 s (90 atoms, 3 k-points) on 16 vCPUs, summing to 3.2 min.", "r²SCAN+rVV10 single point, 4 runs: from 18 s (18 atoms, 3×3×3 k-mesh) to 34 s (36 atoms, 2 k-points, cell with vacuum) on 4 vCPUs (Intel Xeon), summing to 97 s.", "r²SCAN+rVV10 single point with band energies, 3 runs (cell with vacuum): from 47 s (54 atoms, 9 k-points, bands at 14 k-points) to 2.7 min (90 atoms, 3 k-points, bands at 11 k-points) on 16 vCPUs (AMD EPYC), summing to 4.4 min.", "r²SCAN+rVV10 single point with band energies, 2 runs (18 atoms, bands at 1 k-point): 17 s (3×3×3 k-mesh) and 20 s (36 k-points) on 4 vCPUs (Intel Xeon).", "HSE06 single point with band energies (18 atoms, 36 k-points, bands at 2 k-points): 66 s on 32 vCPUs (Intel Xeon).", "HSE06 single point, 3 runs (cell with vacuum): from 33 s (36 atoms, 2 k-points) to 1.8 min (54 atoms, 2 k-points) on 16 vCPUs (AMD EPYC), summing to 3.2 min.", "Together these used 7.8 vCPU-hours.", "These runs were for 3 cuts of its faces together."]}}